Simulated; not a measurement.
{"formula": "LaAg2PuO2Te2", "space_group": "P4mm", "property": "effective masses", "method": {"name": "r²SCAN without spin–orbit coupling or phonons, as the bare bands' conductivity masses, averaged over each edge's carriers at 300 K", "program": "The DFT code and BoltzTraP2 26.3.1"}, "notes": ["A carrier's mass is the harmonic mean over directions.", "The distance to the next band is the least at one k-point, among the states within 0.1 eV of the edge.", "The masses are averaged over magnetic domains.", "The moments are held in their order, which a real crystal may have lost at 300 K. Another order, even of nearly the same energy, can halve or double a heavy mass.", "Values are capped at 50 mₑ. A heavier mass is only rough, and the interpolation's noise can make it far too light.", "The magnetic cell is 4 times as large as the crystal's primitive cell. That folds the bands, so the next band can be the same one, brought from another wavevector.", "In reality an actinide's 5f bands are much changed by spin–orbit coupling and by correlation, which are left out, so the figures for any edge that is made of them are only a rough guide.", "The remaining notes are on the crystal's structure and ground state.", "A partly filled 5f shell has several states in r²SCAN, and a calculation can end in one that is up to 0.1 eV per atom above the lowest, with another gap and another ranking of the magnetic orders.", "r²SCAN puts the filled 5f levels of plutonium too high and the empty ones too low, so the real gap may be much wider than r²SCAN's.", "r²SCAN can choose the wrong magnetic order, or give one to a crystal that really has none."], "caution": "Some of these results are doubtful; see the notes after them.", "values": {"electron_mass_mₑ": 17, "electron_masses_by_direction_mₑ": {"in the ab plane": 12, "along c": "over 50"}, "electron_density_of_states_mass_mₑ": 10, "effective_density_of_conduction_states_at_300_K_per_cm3": 8.2e+20, "distance_to_the_next_conduction_band_of_its_spin_eV": 0.0, "hole_mass_mₑ": 17, "hole_masses_by_direction_mₑ": {"in the ab plane": 20, "along c": 13}, "hole_density_of_states_mass_mₑ": 7.1, "effective_density_of_valence_states_at_300_K_per_cm3": 4.8e+20, "distance_to_the_next_valence_band_of_its_spin_eV": 0.01}, "structure": {"cell": {"a": 4.178, "c": 10.01}, "sites": [["Ag", "2c", 0.5, 0, 0], ["La", "1a", 0, 0, 0.3875], ["Pu", "1b", 0.5, 0.5, 0.6194], ["O", "2c", 0.5, 0, 0.5077], ["Te", "1a", 0, 0, 0.7997], ["Te", "1b", 0.5, 0.5, 0.2023]], "relaxed_in": "r²SCAN", "starting_structure": "a calculated one from the Open Quantum Materials Database"}, "ground_state": {"method": "r²SCAN", "program": "dft", "energy_above_hull_meV_per_atom": 10, "magnetic_order": "antiferromagnetic"}, "notes_on_the_results": {"notes": ["Electrons: 12.4 mₑ in the ab plane and 94 along c, with a harmonic mean of 17.4. Their density-of-states mass, with all bands and valleys, is 10.2 mₑ. At the edge's own wavevector, the next band of its spin lies 0.04 eV higher. Among the states within 0.1 eV of the edge, that vertical distance falls to zero.", "HSE06 puts a band edge in another valley, so the masses may differ from these.", "The gap of these bands, 0.48 eV, is well under HSE06's, 2.19, so their edges may be other states than the real ones, or have other shapes.", "The remaining notes are on the crystal's structure and ground state.", "The ground state's moments on plutonium are the spins alone, without the orbital moments that spin–orbit coupling brings. The real moments on plutonium, and their order, may be quite different, or they may vanish.", "In its magnetic order, a distortion shifts atoms by up to 0.03 Å, which is averaged out in the structure that is given.", "The ground state's band edges weren't searched for again with spin–orbit coupling, so its gap with that may be too wide."], "on_the_method": {"known_error": "We have no test on magnets or on bands as narrow as its electrons' and holes', whose masses depend strongly on the functional, and whose real carriers often hop as small polarons."}}, "run_times": {"this_property": ["r²SCAN single point with band energies, 5 runs (32 atoms, 60 k-points, spin-polarised): from 9.4 min (bands at 1 k-point) to 21 min (bands at 320 k-points) on 32 vCPUs, summing to 90 min.", "BoltzTraP2, band interpolation and Boltzmann transport (32 atoms, 16 bands, 163 irreducible k-points): 6 s on 4 vCPUs (AMD EPYC).", "Together these used 48 vCPU-hours."]}}